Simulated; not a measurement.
{"formula": "SrCoOsO6", "space_group": "P312", "property": "effective masses", "method": {"name": "r²SCAN+U without spin–orbit coupling or phonons, as the bare bands' conductivity masses, averaged over each edge's carriers at 300 K", "program": "The DFT code and BoltzTraP2 26.3.1"}, "notes": ["A carrier's mass is the harmonic mean over directions.", "The distance to the next band is the least at one k-point, among the states within 0.1 eV of the edge.", "The masses are averaged over magnetic domains.", "Spin–orbit coupling on its heavy atoms can change the masses markedly.", "The moments are held in their order, which a real crystal may have lost at 300 K. Another order, even of nearly the same energy, can halve or double a heavy mass.", "These masses can depend strongly on the U, and with the same U two codes differed by a quarter in one of our tests. Real carriers in such a crystal may hop as small polarons, which are left out.", "The remaining notes are on the crystal's structure and ground state.", "The magnetic orders were compared without spin–orbit coupling, which is strong on Os, and can change which is lowest.", "r²SCAN+U can choose the wrong magnetic order, or give one to a crystal that really has none."], "caution": "Some of these results are doubtful; see the notes after them.", "values": {"electron_mass_mₑ": 7.6, "electron_masses_by_direction_mₑ": {"in the ab plane": 6.3, "along c": 12}, "electron_density_of_states_mass_mₑ": 9.4, "effective_density_of_conduction_states_at_300_K_per_cm3": 7.2e+20, "distance_to_the_next_conduction_band_of_its_spin_eV": 0.01, "hole_mass_mₑ": 14, "hole_masses_by_direction_mₑ": {"in the ab plane": 14, "along c": 13}, "hole_density_of_states_mass_mₑ": 11, "effective_density_of_valence_states_at_300_K_per_cm3": 8.6e+20, "distance_to_the_next_valence_band_of_its_spin_eV": 0.7}, "structure": {"cell": {"a": 5.05, "c": 5.308}, "sites": [["Sr", "1a", 0, 0, 0], ["Co", "1d", "1/3", "2/3", 0.5], ["Os", "1f", "2/3", "1/3", 0.5], ["O", "6l", -0.0002, 0.3869, 0.6972]], "relaxed_in": "r²SCAN+U (U = 2.3 eV on Co)", "starting_structure": "a calculated one from the Alexandria database"}, "ground_state": {"method": "r²SCAN+U", "program": "dft", "energy_above_hull_meV_per_atom": 20, "magnetic_order": "antiferromagnetic"}, "notes_on_the_results": {"notes": ["The gap of these bands, 0.61 eV, is well under HSE06's, 1.67, but HSE06 can overstate the gaps of such compounds, so either may be the nearer.", "The magnetic cell is twice as large as the crystal's primitive cell. That folds the bands, so the next band can be the same one, brought from another wavevector.", "The remaining notes are on the crystal's structure and ground state.", "The crystal has moments on Os, which has no U, and in our tests on such compounds the gap in r²SCAN+U was typically a third of HSE06's."], "on_the_method": {"known_error": "We have no test on magnets or on bands as narrow as its electrons' and holes', whose masses depend strongly on the functional and the U, and whose real carriers often hop as small polarons."}}, "run_times": {"this_property": ["r²SCAN+U single point with band energies, 5 runs (18 atoms, 256 k-points, spin-polarised): from 21 s (bands at 1 k-point) to 5.5 min (bands at 320 k-points) on 16 vCPUs, summing to 9.0 min.", "BoltzTraP2, band interpolation and Boltzmann transport (18 atoms, 12 bands, 311 irreducible k-points): 5 s on 4 vCPUs (Intel Xeon).", "Together these used 2.4 vCPU-hours."]}}